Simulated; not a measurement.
{"formula": "Li2CdSb", "space_group": "Fm-3m", "property": "phonon-limited electrical resistivity", "method": {"name": "An attempt at harmonic phonons and their coupling to the electrons by linear response in r²SCAN, without spin–orbit coupling", "program": "dft", "known_error": "In our tests, several metals that have been made had an imaginary phonon in PBEsol, and of the 48 that didn't, three had one in r²SCAN."}, "values": {"resistivity_300K_microohm_cm": null}, "structure": {"cell": {"a": 6.766}, "sites": [["Li", "8c", 0.25, 0.25, 0.25], ["Cd", "4a", 0, 0, 0], ["Sb", "4b", 0.5, 0.5, 0.5]], "relaxed_in": "r²SCAN", "starting_structure": "a calculated one from the Materials Project"}, "ground_state": {"method": "r²SCAN", "program": "dft", "energy_above_hull_meV_per_atom": 112, "magnetic_order": "none"}, "notes_on_the_results": {"notes": ["No value is given. In r²SCAN it has an imaginary harmonic phonon, of 4.0i meV at q = (1, 0, 0) in the reciprocal axes of the cell that is given. The crystal may distort, or be held by its atoms' own motion, or the functional may be wrong. A mode this small can also come from too few k-points. Over the two modes of that frequency, Li has 60% of the atoms' mean square displacement, Cd 25% and Sb 15%. Of the mean square motion between Li and its nearest neighbours (Cd and Sb), 1% is along the bonds and the rest across them. There were 2 runs, in which the phonons' mesh, the k-points and the Fermi surface's mesh stood for supercells of the following widths. At 14, 43 and 115 Å, some phonons came out imaginary between the calculated wavevectors. At 19, 38 and 134 Å, a calculated phonon was imaginary, at 4.0i meV."]}, "run_times": {"this_property": ["r²SCAN single point (4 atoms, 5×5×5 k-mesh): 6 s on 4 vCPUs (Intel Xeon).", "r²SCAN relaxation, 2 runs (4 atoms, 4 steps): 9 s (8×8×8 k-mesh) and 16 s (14×14×14 k-mesh) on 4 vCPUs (Intel Xeon).", "r²SCAN DFPT electron–phonon coupling with its ground state, Boltzmann resistivity and Eliashberg equations, completed despite an imaginary phonon (4 atoms, 9×9×9 k-mesh, 3×3×3 q-mesh, 24×24×24 fine k- and q-mesh): 2.2 min on 16 vCPUs (Intel Xeon).", "r²SCAN DFPT electron–phonon coupling with its ground state, Boltzmann resistivity and Eliashberg equations, stopped early after an imaginary phonon (4 atoms, 8×8×8 k-mesh, 4×4×4 q-mesh): 52 s on 16 vCPUs (Intel Xeon).", "Together these used 51 vCPU-minutes."]}}